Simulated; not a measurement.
{"formula": "TaFeAs", "space_group": "F-43m", "property": "orbital make-up of the electronic states", "method": {"name": "r²SCAN, with Löwdin's projections of the states", "program": "our DFT code", "known_error": "In our tests on 61 crystals, our DFT code and VASP agreed within 0.05 eV on a centre and 1 point on a share nine times in ten, but another choice of orbitals often changes a share by 10 to 60% of itself, and typically moves a centre by 0.1 eV, or by 0.3 for an early metal's d and 0.7 for a metal's p."}, "notes": ["Our DFT code projects the states on free atoms' orbitals, made orthogonal by Löwdin's method, and our own script averages over energy, so counts and shares are approximate.", "A shell's centre is the mean energy of the middle 80% of its filled states, over all its element's atoms, and its marks are the means around their 10% and 90% points. Its count includes its share of the bonds, so a formally empty shell has one too.", "Energies are from the valence-band top, and states are counted down to −12 eV, or −17 for Ta 5d, As 4s and As 4p. A shell may have gaps between its marks, so its centre is a mean and needn't be a level. Weight in a distant band can pull a mark far out, and the centre too.", "The shares of the highest filled and the lowest empty state are means over any states that are degenerate with them. Those within 0.3 eV can differ, since a flatter band nearby can outweigh that state.", "The rest of the states lies in shells that aren't named, such as most elements' outer s, or in no orbital, as between the atoms. Most metals' empty p shells aren't projected on, so their neighbours' counts and shares take in part of that weight.", "These states are calculated without spin–orbit coupling, which would split Ta 5d.", "The remaining notes are on the crystal's structure and ground state.", "r²SCAN puts the magnetic metals Cr, Fe and Co too low in energy beside many of their compounds, so one that has been made can seem unstable, most of all where that element is among its competing phases.", "The gap in r²SCAN is typically 20 to 30% too narrow, by our tests."], "structure": {"cell": {"a": 5.658}, "sites": [["Ta", "4a", 0, 0, 0], ["Fe", "4c", 0.25, 0.25, 0.25], ["As", "4b", 0.5, 0.5, 0.5]], "relaxed_in": "r²SCAN", "starting_structure": "a calculated one from the Alexandria database"}, "values": {"filled_shells": {"Ta 5d": {"electrons_per_atom": 4.0, "centre_eV": -2.49, "lower_mark_eV": -6.6, "upper_mark_eV": -0.9}, "Fe 3d": {"electrons_per_atom": 7.1, "centre_eV": -1.5, "lower_mark_eV": -3.7, "upper_mark_eV": -0.6}, "As 4s": {"electrons_per_atom": 1.5, "centre_eV": -12.12, "lower_mark_eV": -12.8, "upper_mark_eV": -9.4}, "As 4p": {"electrons_per_atom": 3.7, "centre_eV": -4.47, "lower_mark_eV": -6.2, "upper_mark_eV": -1.7}}, "shares_within_0.3_eV_of_the_valence_band_top_percent": {"Fe 3d": 71, "Ta 5d": 14, "As 4p": 8, "the rest": 8}, "shares_within_0.3_eV_of_the_conduction_band_bottom_percent": {"Ta 5d": 91, "Fe 3d": 4, "As 4p": 2, "the rest": 3}, "shares_of_the_highest_filled_state_percent": {"Fe 3d": 72, "Ta 5d": 12, "As 4p": 7, "the rest": 8}, "shares_of_the_lowest_empty_state_percent": {"Ta 5d": 98, "the rest": 2}}, "ground_state": {"method": "r²SCAN", "program": "our DFT code", "energy_above_hull_meV_per_atom": 53, "magnetic_order": "none"}, "run_times": {"this_property": ["Our DFT code, r²SCAN single point with density of states (3 atoms, 8×8×8 k-mesh, 17×17×17 k-mesh for the density of states): 14 s on 4 vCPUs (AMD EPYC)."]}}